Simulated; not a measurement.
{"formula": "Pd7Se2", "space_group": "P2_1/c", "property": "surface energy and work function", "of": {"face": "(1 0 -4)", "termination": "Se, with 2 Pd at 0.28 Å beneath it as cut"}, "method": {"name": "r²SCAN on a slab", "program": "dft", "known_error": "In our r²SCAN tests, work functions were 0.2 eV too low on average and up to 0.7 (37 faces of 16 crystals), and five elements' mean surface energies within 21% of measurement; compounds' are untested."}, "notes": ["The surface stress is rough: in our test on one face of a metal, it went from 0.8 to 1.9 N/m with the mesh and the thickness.", "The cut breaks 28.2 Pd–Pd (2.75 to 3.09 Å) and 12.5 Pd–Se (2.45 to 2.89 Å) bonds per nm², for the two new faces together.", "The slab is bare and stoichiometric. A learned potential (PET-OMat) chose its cut and starting positions, from which r²SCAN relaxed it, with its middle held. A reconstruction may have been missed, and no other thickness was tried."], "caution": "Some of these results are doubtful; see the notes after them.", "values": {"surface_energy_J_per_m2": 0.93, "work_function_eV": 5.0, "tensile_surface_stress_averaged_over_directions_N_per_m": 2.4, "outer_atoms_move_out_from_slab_middle_A": {"Se": 0.45}}, "structure": {"cell": {"a": 5.596, "b": 5.372, "c": 9.485, "beta": 93.62}, "sites": [["Pd", "2a", 0, 0, 0], ["Pd", "4e", 0.0708, 0.1547, 0.2926], ["Pd", "4e", 0.2955, 0.0816, 0.5738], ["Pd", "4e", 0.4696, 0.5985, 0.6498], ["Se", "4e", 0.2733, 0.7281, 0.8787]], "relaxed_in": "r²SCAN", "starting_structure": "a measured one from the Crystallography Open Database", "slab": {"atoms": 90, "thickness_A": 11.2, "surface_cell": {"a": 5.37, "b": 23.75, "gamma": 90.0}}}, "ground_state": {"method": "r²SCAN", "program": "dft", "energy_above_hull_meV_per_atom": 17, "magnetic_order": "none"}, "notes_on_the_results": {"notes": ["Relaxing moves Se atoms by up to 1.1 Å, so the values are of a face that has rearranged, and may no longer end as it was cut."]}, "run_times": {"this_property": ["The learned potential PET-OMat, first guess at the structure, which DFT may not use (18 atoms): 9 s on 4 vCPUs (Intel Xeon).", "The learned potential PET-OMat, screening and relaxations of candidate slabs, 3 runs (at most 112 atoms): from 76 s (1 face) to 6.3 min (15 faces) on 16 vCPUs (AMD EPYC), summing to 9.2 min.", "r²SCAN relaxation in a fixed cell, 6 runs (cell with vacuum): from 61 s (36 atoms, 28 k-points, 6 steps) to 7.2 min (72 atoms, 28 k-points, 7 steps) on 16 vCPUs, summing to 18 min.", "r²SCAN single point, 8 runs: from 55 s (18 atoms, 792 k-points) to 5.7 min (72 atoms, 60 k-points, cell with vacuum) on 16 vCPUs, summing to 20 min.", "r²SCAN single point, 2 runs (18 atoms): 4 s (770 k-points) and 5 s (990 k-points) on one H100 GPU.", "Together these used 13 vCPU-hours and 9 s of an H100.", "These runs were for 6 cuts of its faces together."]}}